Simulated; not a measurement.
{"formula": "Y2OCl3", "space_group": "C2/m", "property": "relaxed structure and formation energy", "method": {"name": "r²SCAN+rVV10", "program": "dft"}, "notes": ["The hull is built from a list of measured and predicted phases of these elements, in the same method. Most of those were relaxed by a learned potential and then loosely by DFT, which in a few left the potential's cell as it was.", "In our tests the cohesive energies of 22 transition metals missed by 0.4 eV per atom on average, and a compound carries its elements' errors in proportion.", "A label such as Y1 counts that element's sites, in the structure's order.", "The formation energy is relative to hcp Y (ferromagnetic in r²SCAN+rVV10, unlike the real metal; the moments lower that metal by about 40 meV per Y atom), O₂ molecules and Cl₂ molecules.", "Our list of phases has no other structure of this formula, so none was compared.", "The gap of a halide in r²SCAN+rVV10 is typically 25 to 35% too narrow, by our tests."], "values": {"formation_energy_eV_per_atom": -2.981, "energy_above_hull_meV_per_atom": 0, "cohesive_energy_eV_per_atom": 5.56, "band_gap_eV": 1.37, "gap_is_direct": true, "least_direct_gap_eV": 1.37, "density_g_per_cm3": 3.83, "volume_Å3_per_atom": 21.69, "magnetic_order": "none", "dimensions_of_bonding": 3, "is_polar": false, "nearest_neighbours_Å": {"Y–O": 2.2, "Y–Cl": 2.7}, "neighbours": {"Y1": "2 O at 2.26 and 2.27 Å (90° apart) and 5 Cl (2 at 2.79, 2 at 2.80 and 1 at 3.14 Å)", "Y2": "2 O at 2.20 Å (123° apart) and 5 Cl (1 at 2.70, 2 at 2.77 and 2 at 2.86 Å)", "O": "4 Y (2 at 2.20, 1 at 2.26 and 1 at 2.27 Å)", "Cl1": "3 Y (1 at 2.77 and 2 at 2.86 Å)", "Cl2": "4 Y (1 at 2.77, 2 at 2.80 and 1 at 3.14 Å)", "Cl3": "3 Y (1 at 2.70 and 2 at 2.79 Å)"}, "shortest_distances_of_other_pairs_Å": {"Y–Y": 3.21}, "lowest_mixture_of_other_formulas": [{"formula": "YOCl", "space_group": "P4/nmm", "share_of_atoms": 0.5, "formation_energy_eV_per_atom": -3.51, "structure_is_from": "the Materials Project"}, {"formula": "Y2Cl3", "space_group": "C2/m", "share_of_atoms": 0.278, "formation_energy_eV_per_atom": -2.239, "structure_is_from": "the Materials Project"}, {"formula": "YCl3", "space_group": "Cmcm", "share_of_atoms": 0.222, "formation_energy_eV_per_atom": -2.705, "structure_is_from": "our own calculations"}], "energy_above_that_mixture_meV_per_atom": -3}, "structure": {"cell": {"a": 15.127, "b": 3.875, "c": 10.095, "beta": 118.39}, "sites": [["Y", "4i", 0.0862, 0, 0.4501], ["Y", "4i", 0.3665, 0, 0.2111], ["O", "4i", 0.0841, 0, 0.6725], ["Cl", "4i", 0.1615, 0, 0.0145], ["Cl", "4i", 0.2693, 0, 0.3848], ["Cl", "4i", 0.449, 0, 0.7686]], "relaxed_in": "r²SCAN+rVV10", "before_relaxation": {"source": "a calculated one from the Alexandria database", "space_group": "C2/m", "cell": {"a": 16.211, "b": 3.909, "c": 10.548, "beta": 121.35}, "sites": [["Y", "4i", 0.0809, 0, 0.4542], ["Y", "4i", 0.3653, 0, 0.2132], ["O", "4i", 0.0836, 0, 0.6709], ["Cl", "4i", 0.1668, 0, 0.0111], ["Cl", "4i", 0.2774, 0, 0.385], ["Cl", "4i", 0.4572, 0, 0.7605]]}}, "notes_on_the_results": {"notes": ["DFT reaches this structure both by itself and after a learned potential has taken the relaxation's first steps. No distortion of lower symmetry was looked for, except any that an order of spins or orbitals brings, so the crystal may be unstable against one.", "Through its 2 O and 5 Cl, Y1 shares edges with 9 Y, and a corner with 1 Y. Through its 2 O and 5 Cl, Y2 shares edges with 8 Y, and a corner with 1 Y.", "The crystal's strongest bonds, judged by their lengths, formed layers before its relaxation, and now form a three-dimensional network. A bond that joins them, Y–Cl, has shortened from 3.62 to 3.14 Å.", "The YCl₃ in the mixture lies 29 meV per atom below a measured form, which is in space group C2/m (COD 1528118).", "No moments survive from a start with parallel spins.", "The band gap is direct, at the zone-boundary point k = (0, 0, 0.5). Here k is in the reciprocal axes of the conventional cell."], "on_the_method": {"known_error": "On compounds with a large volume per atom in our tests, it missed measured formation enthalpies by 0.06 eV per atom and volumes by 1.7% on average. Its competing phases and elements may have used any of our builds. Put on one zero, their energies agreed within 0.13 meV per atom in nine of ten, but about one magnetic run in fifty ended in another state."}}, "run_times": {"relaxation_and_ground_state": ["The learned potential PET-MAD, first guess at the structure, which DFT may not use (12 atoms): 18 s on 4 vCPUs (AMD EPYC).", "r²SCAN+rVV10 single point, 2 runs (12 atoms, 36 k-points, spin-polarised): 23 to 24 s each on 4 vCPUs (Intel Xeon).", "r²SCAN+rVV10 single point (12 atoms, 160 k-points): 5 s on 16 vCPUs (AMD EPYC).", "r²SCAN+rVV10 relaxation (12 atoms, 81 k-points, 6 steps): 8 s on 16 vCPUs (AMD EPYC).", "r²SCAN+rVV10 relaxation, 2 runs (12 atoms, 24 k-points): 16 s (2 steps) and 18 s (6 steps) on 4 vCPUs (Intel Xeon).", "r²SCAN+rVV10 single point with band energies (12 atoms, 48 k-points, bands at 98 k-points): 6 s on 16 vCPUs (AMD EPYC).", "r²SCAN+rVV10 single point with band energies, 2 runs (12 atoms, 48 k-points): 11 s (bands at 10 k-points) and 15 s (bands at 31 k-points) on 4 vCPUs (Intel Xeon).", "Together these used 13 vCPU-minutes."]}}